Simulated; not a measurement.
{"formula": "Na3Sn2ClF6", "space_group": "R-3c", "property": "point defect", "of": {"defect": "F vacancy"}, "method": {"name": "HSE06 supercell at one k-point, with the atoms held where r²SCAN left them after a search in PBEsol, and corrected for its size", "program": "VASP 6.6.1, with our DFT code for the band gap and the permittivities, and pydefect 0.10.1 for the correction", "known_error": "Seven anion vacancies' levels were 0.5 eV from measured ones on average."}, "notes": ["Charges from +1 to −1 were calculated, in a supercell of 72 atoms whose images lie 9.9 Å apart. There, at one mean-value k-point, away from Γ, VASP relaxed six defect structures with PBEsol, and then, with r²SCAN, the best at each charge that the defect held. A relaxation stops, often at its first step in the second functional, once it is predicted to gain under 4 meV more in the first or 8 meV in the second, and that gain is counted. One that runs out of steps may have up to 50 meV left. The size correction (after Kumagai and Oba) uses a static permittivity of 6.1 to 13.3 by axis.", "The remaining notes are on the crystal's structure and ground state.", "The gap of a halide in r²SCAN is typically 25 to 35% too narrow, by our tests."], "caution": "Some of these results are doubtful; see the notes after them.", "structure": {"cell": {"a": 5.722, "c": 42.993}, "sites": [["Na", "6b", 0, 0, 0], ["Na", "12c", 0, 0, 0.1844], ["Sn", "12c", 0, 0, 0.1081], ["Cl", "6a", 0, 0, 0.25], ["F", "36f", 0.0434, 0.418, 0.3069]], "relaxed_in": "r²SCAN", "starting_structure": "a calculated one from the Materials Cloud three-dimensional crystals database, as copied in the data set Massive Atomic Diversity"}, "values": {"host_band_gap_eV": 4.23, "stable_charges": [1, 0, -1], "transition_levels": [{"charges": "+1/0", "above_valence_band_eV": 3.27, "below_conduction_band_eV": 0.96}, {"charges": "0/-1", "above_valence_band_eV": 3.49, "below_conduction_band_eV": 0.75}]}, "ground_state": {"method": "r²SCAN", "program": "our DFT code", "energy_above_hull_meV_per_atom": 0, "magnetic_order": "none"}, "notes_on_the_results": {"notes": ["VASP then ran HSE06 on three of the defect's structures and on the perfect cell, with the atoms held. Those are the states that were stable in r²SCAN or might become so, and the hybrid hasn't tested any other charge. The valence-band top is the perfect cell's highest level, moved by r²SCAN's step from its k-point to the true top, and the gap of 4.2 eV is HSE06's by our DFT code. These values leave out spin–orbit coupling, which narrows the ground state's gap by 0.02 eV.", "As the Fermi level rises through the gap, the defect's charge goes from +1 to 0, then −1. (+1/0) lies 3.27 eV above the valence-band top and 0.96 eV below the conduction-band bottom. (0/−1) lies 3.49 eV above the valence-band top and 0.75 eV below the conduction-band bottom.", "Counting from the valence-band top, the study from r²SCAN's energies, in the same gap, has (+1/0) at 2.47 eV; (0/−1) unsettled at 4.05 eV. That study's energy at a charge of 0 isn't plain r²SCAN's, whose self-interaction tends to spread a carrier. The trapped electron's energy is taken from its orbital, as calculated in the same structure without that carrier.", "At a charge of +1, its nearest Sn (at first 2.08 Å away) moves about 0.4 Å outwards, and its 3 nearest Na (at first 2.27 to 2.45 Å away) move about 0.15 Å outwards. At a charge of 0, with one unpaired electron and 54% of the atoms' spin on one Sn, its nearest Sn (at first 2.08 Å away) moves about 0.6 Å outwards, and its 3 nearest Na (at first 2.27 to 2.45 Å away) move about 0.1 Å outwards. At a charge of −1, its nearest Sn (at first 2.08 Å away) moves about 0.05 Å inwards, and its 3 nearest Na (at first 2.27 to 2.45 Å away) move by up to 0.1 Å outwards and 0.1 Å inwards.", "With self-interaction taken out, the study in r²SCAN traps an electron 1.77 eV from the conduction-band bottom, at a charge of 0. Methods can differ by half an eV or more on such a carrier, even on one structure.", "The charge 0 is stable by only 0.11 eV, which is within this method's error, so it may not be stable at all. In the study in r²SCAN, the last electron at a charge of −1 is bound hardly more deeply, if at all, than one that traps itself in the perfect crystal, which gains 0.79 eV with its self-interaction avoided. So it may belong or pass to the host, and that charge may not be stable. HSE06 often makes so wide a gap too narrow, by a few tenths of an eV or, in the widest, by over 2 eV, so levels may lie further from one edge or both than is given, and one just inside the true gap may be missed."]}, "run_times": {"this_property": ["Our DFT code, r²SCAN single point (24 atoms, 32 k-points): 11 s on 4 vCPUs (AMD EPYC).", "Our DFT code, HSE06 single point with band energies (24 atoms, 16 k-points, bands at 2 k-points): 75 s on 16 vCPUs (AMD EPYC).", "Our DFT code, r²SCAN single point with band energies (24 atoms, 50 k-points, bands at 4 k-points): 13 s on 4 vCPUs (AMD EPYC).", "Our DFT code, r²SCAN DFPT Γ-point phonons, permittivity and Born charges with their ground state (24 atoms, 32 k-points, further k-points of its own for the field's response): 70 s on 16 vCPUs (AMD EPYC).", "pydefect, finite-size charge corrections, 10 runs: 2 to 3 s each on 4 vCPUs, summing to 24 s.", "Its runs, timed or not, include those on the perfect crystal, and the semilocal search for the defect's structures."]}}